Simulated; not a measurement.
{"formula": "ScAuGa", "space_group": "P-6m2", "property": "electric field gradients and quadrupole couplings", "method": {"name": "r²SCAN", "program": "dft", "known_error": "These runs use's own PAW data, which differ from the ground state's."}, "notes": ["The gradients are for atoms at rest. Vzz is the tensor's principal value of largest size. A coupling is the size of eQVzz/h, for the isotope's tabulated quadrupole moment Q (Stone, IAEA, INDC(NDS)-0833, 2021). A site's number counts its element's sites in the structure's order.", "Spin–orbit coupling is left out, which can move the gradients at and beside Au. In our tests it moved some heavy elements' by next to nothing, and Bi's in Bi₂Se₃ by over half."], "caution": "Some of these results are doubtful; see the notes after them.", "structure": {"cell": {"a": 4.393, "c": 6.575}, "sites": [["Sc", "1a", 0, 0, 0], ["Sc", "1b", 0, 0, 0.5], ["Au", "2h", "1/3", "2/3", 0.2355], ["Ga", "2i", "2/3", "1/3", 0.2867]], "relaxed_in": "r²SCAN", "starting_structure": "a calculated one, made by putting other elements into a structure from the Materials Project or the Crystallography Open Database and relaxing it with the learned potential PET-OMat"}, "values": {"sites": {"Sc1": {"Vzz_1e21_V_per_m2": -1.29, "asymmetry": 0.0, "isotope": "45Sc", "quadrupole_coupling_size_MHz": 6.88, "highest_NQR_line_MHz": 1.47}, "Sc2": {"Vzz_1e21_V_per_m2": 0.14, "asymmetry": 0.0, "isotope": "45Sc", "quadrupole_coupling_size_MHz": 0.77, "highest_NQR_line_MHz": 0.165}, "Au": {"Vzz_1e21_V_per_m2": 34.6, "asymmetry": 0.0, "Vzz_axis": "along c", "isotope": "197Au", "quadrupole_coupling_size_MHz": 457, "highest_NQR_line_MHz": 229}, "Ga": {"Vzz_1e21_V_per_m2": 7.02, "asymmetry": 0.0, "isotope": "69Ga", "quadrupole_coupling_size_MHz": 29.0, "highest_NQR_line_MHz": 14.5}}}, "ground_state": {"method": "r²SCAN", "program": "dft", "energy_above_hull_meV_per_atom": 0, "magnetic_order": "none"}, "notes_on_the_results": {"notes": ["By Löwdin's projections in the DFT code, Au's d orbitals hold 9.56 electrons, and dxy + dx²−y² − (dxz + dyz)/2 − dz² is −0.09, with z along the axis of Vzz. These counts move charge from anions to cations, so they compare only between sites with like neighbours, and to about 0.03 electron. A positive imbalance makes Vzz more positive, but uneven p orbitals, which aren't counted, often outweigh it.", "The gradient at Au is less sure than the known error says. Those of linear gold(I) were 11 to 38% too small, and those of square-planar gold(III) up to 1.9 mm/s off, most of all where the measured one is near zero.", "At Sc1, Sc2 and Ga, a coarser mesh of k-points may change the gradient by up to a quarter, or by 0.04 × 10²¹ V/m² where it is small."]}, "run_times": {"this_property": ["r²SCAN single point with electric field gradients (6 atoms, 4,693 k-points): 58 s on 4 vCPUs (Intel Xeon).", "r²SCAN single point with electric field gradients on a coarser k-mesh as a check (6 atoms, 2,250 k-points): 30 s on 4 vCPUs (Intel Xeon).", "r²SCAN single point (6 atoms, 968 k-points): 24 s on 4 vCPUs (AMD EPYC).", "Together these used 7.5 vCPU-minutes."]}}